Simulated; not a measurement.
{"formula": "La2CoSe", "space_group": "Cmcm", "property": "electric field gradients and quadrupole couplings", "method": {"name": "r²SCAN+rVV10", "program": "dft", "known_error": "In our tests on 74 crystals, none a known magnet or with a U, 83 quadrupole couplings lay typically 10% from the measured ones, but small ones can be far off, and in four salts with nearly degenerate d orbitals Fe's Mössbauer splittings were mostly 1.6 to 3 times too large."}, "notes": ["The gradients are for atoms at rest. Vzz is the tensor's principal value of largest size. A coupling is the size of eQVzz/h, for the isotope's tabulated quadrupole moment Q (Stone, IAEA, INDC(NDS)-0833, 2021). A site's number counts its element's sites in the structure's order.", "The gradients are those of the magnetic state, whose order, uneven filling of the orbitals or slight distortion can give a site a gradient or an asymmetry that the structure's symmetry forbids. Where it makes a site's atoms differ, the largest is given. An NQR line leaves out the hyperfine field of that order, which would split it.", "The remaining notes are on the crystal's structure and ground state.", "r²SCAN+rVV10 can give a metal moments that are too large, or that the real one lacks, and can choose the wrong order."], "caution": "Some of these results are doubtful; see the notes after them.", "values": {"sites": {"La1": {"Vzz_1e21_V_per_m2": 2.2, "asymmetry": 0.72, "isotope": "139La", "quadrupole_coupling_size_MHz": 11.0, "highest_NQR_line_MHz": 2.22}, "La2": {"Vzz_1e21_V_per_m2": 5.27, "asymmetry": 0.17, "isotope": "139La", "quadrupole_coupling_size_MHz": 26.3, "highest_NQR_line_MHz": 5.61}, "Co": {"Vzz_1e21_V_per_m2": -0.81, "asymmetry": 0.84, "Vzz_axis": "along a", "isotope": "59Co", "quadrupole_coupling_size_MHz": 8.21, "highest_NQR_line_MHz": 1.62}, "Se": {"Vzz_1e21_V_per_m2": 1.7, "asymmetry": 0.18}}}, "structure": {"cell": {"a": 4.255, "b": 24.508, "c": 4.186}, "sites": [["La", "4c", 0, 0.0638, 0.25], ["La", "4c", 0, 0.313, 0.25], ["Co", "4c", 0, 0.48, 0.25], ["Se", "4c", 0, 0.1897, 0.25]], "relaxed_in": "r²SCAN+rVV10", "starting_structure": "a calculated one from the Alexandria database"}, "ground_state": {"method": "r²SCAN+rVV10", "program": "dft", "energy_above_hull_meV_per_atom": 98, "magnetic_order": "antiferromagnetic"}, "notes_on_the_results": {"notes": ["At Co, a coarser mesh of k-points changes the gradient by 10%.", "By Löwdin's projections, Co's d orbitals hold 7.80 electrons, and dxy + dx²−y² − (dxz + dyz)/2 − dz² is −0.14, with z along the axis of Vzz. These counts move charge from anions to cations, so they compare only between sites with like neighbours, and to about 0.03 electron. A positive imbalance makes Vzz more positive, but uneven p orbitals, which aren't counted, often outweigh it.", "At La1, La2 and Se, a coarser mesh of k-points may change the gradient by up to a quarter, or by 0.04 × 10²¹ V/m² where it is small.", "Where the asymmetry is near 1, Vzz's sign and axis say little.", "The remaining notes are on the crystal's structure and ground state.", "In its magnetic order, a distortion shifts atoms by up to 0.01 Å, which is averaged out in the structure that is given."]}, "run_times": {"this_property": ["r²SCAN+rVV10 single point with electric field gradients, 2 runs (16 atoms, spin-polarised): 79 s (210 k-points) and 2.5 min (432 k-points) on 16 vCPUs.", "r²SCAN+rVV10 single point (16 atoms, 210 k-points, spin-polarised): 99 s on 16 vCPUs (Intel Xeon).", "Together these used 87 vCPU-minutes."]}}